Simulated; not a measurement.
{"material": "Fm-3m LaBi(100) on Im-3m Cr(100)", "family": "joints between two conductors", "design": {"substrate": "Cr", "film": "LaBi", "fit": 1}, "method": "One abrupt interface between two stoichiometric slabs in vacuum, at 0 K, with the film strained to the substrate. Indices are on the axes of each space group's standard setting. Each crystal was relaxed beforehand in r²SCAN+rVV10 in VASP. The learned potential PET-MAD ranked its faces and endings, and with D3 chose the arrangement, and but for magnetic metals and some other magnets set the film's thinning and inner displacements and each slab's far face, which DFT holds as they are. r²SCAN+rVV10 in our DFT code (PAW, 480 eV, dipole correction) relaxed up to 6 Å on each side of the interface, and the same atoms of each slab alone, for up to three pairs of endings. The values are those of the pair with the highest work of separation less the cost of its two cuts, which is the potential's less what the bare slabs gain in DFT.", "check_against_measurements": {"summary": "The works were compared with published values for 30 pairs. The 6 pairs of solid elements, whose values rest on estimated surface energies, were 0.27 J/m² off (root mean square), but the 24 of a metal on a carbide, nitride or boride, mostly measured as liquid drops and then raised by 28% (the median by which the solid metals' calculated surface energies exceed their liquids' measured surface tensions), were 1.3 J/m² too high on average, and their differences hardly beat predicting none (1.15 against 1.26 J/m²). The work functions of 41 faces, nearly all of elements, were 0.31 eV off, and 0.11 eV too low on average. Works between other compounds, and the distance, are unchecked. About a fifth of the library was added after this comparison: most of its magnets, ordered alloys and semimetals, every crystal of over 24 atoms, and those with Pr, Nd or a noble gas.", "properties": {"work of separation": {"bar": "missed, with an error in a change of 1.18 J/m², against a bar of 0.45 and 1.44 for predicting no change", "least_change_taken_as_resolved": "1.45 J/m²"}, "contact potential": {"bar": "missed, with an error in a change of 0.41 eV, against a bar of 0.30 and 0.82 for predicting no change", "least_change_taken_as_resolved": "0.45 eV"}}}, "warnings": ["r²SCAN makes chromium's moments several times too large, and its real order is a spin-density wave, so these values needn't be real chromium's.", "Chromium's calculated lattice constant is 2.3% over the measured one, so the strains aren't real chromium's.", "Nothing tests how far the two crystals would react in time, or whether this interface could be grown. Other faces, endings or oxygen contents can give very different values."], "caution": "Some of these results are doubtful; see the notes after them.", "substrate": {"formula": "Cr", "space_group": "Im-3m", "lattice_lengths_A": [2.951, 2.951, 2.951], "face": "(100)", "cells_in_the_ending": 1, "outer_planes_before_relaxing": "Cr, Cr at 1.5 Å, Cr at 3.0 Å", "space_group_note": "The group is that without the spins. The cell was relaxed in a magnetic order of lower symmetry.", "bare_work_function_eV": 3.82}, "film": {"formula": "LaBi", "space_group": "Fm-3m", "lattice_lengths_A": [6.63, 6.63, 6.63], "face": "(100)", "cells_in_the_ending": 1, "outer_planes_before_relaxing": "LaBi, LaBi at 3.3 Å", "on_the_relaxed_bare_face": "each element's outermost atom lies at a depth of 0.0 Å for Bi and 0.2 Å for La", "note": "The lattice lengths are the unstrained crystal's, and the bare levels the strained film's.", "bare_work_function_eV": 3.83}, "fit": "2 cells of LaBi(100) on 5 of Cr(100), with [010] along [012], in 43.5 Å² and 56 atoms; the film is strained by −0.5% and −0.5% in the plane and +0.3% along its normal", "values": {"work_of_separation_J_per_m2": 1.58, "shortest_distance_across_A": 2.77, "contact_potential_eV": 0.01}, "standard_errors": {"contact_potential_eV": 0.09}, "definitions": {"work_of_separation_J_per_m2": "The energy to part the interface into two relaxed slabs, with the film still strained.", "shortest_distance_across_A": "The shortest distance between an atom of the substrate and one of the film.", "contact_potential_eV": "The film's work function less the substrate's, on the bare faces that join.", "standard_errors": "Rough allowances for tied endings, a field in a slab, charge in r²SCAN's bands or a semimetal's gap on the k-mesh. They aren't statistical, and leave out the method's own error."}, "search": ["the learned potential PET-MAD, with D3's dispersion, relaxed 32 placings, and has a work of separation of 1.85 J/m² for this one", "Cr ends, before relaxing and in one cell of its face, in Cr, Cr at 1.5 Å, Cr at 3.0 Å", "LaBi ends, before relaxing and in one cell of its face, in LaBi, LaBi at 3.3 Å", "the potential has no spin, and was given V in place of Cr", "in the search, magnetic Cr kept its bulk's structure throughout"], "other_endings": [], "bonding": "shortest distance across 2.77 Å (Bi–Cr, the film's atom first); contacts within 1.17 times their covalent radii and 0.7 Å of both atoms' shortest: Bi–Cr 11.5 per nm² at 2.77–3.07 Å, La–Cr 9.2 per nm² at 3.11–3.17 Å", "magnetism": ["bulk Cr is antiferromagnetic, with 2.7 µB on Cr, which came lowest from 3 collinear starts in VASP's r²SCAN before it was relaxed, by 293 meV for each magnetic atom; longer and non-collinear orders weren't tried, and the real crystal's may differ", "in our DFT code's spheres, which differ from VASP's, its magnetic atoms nearest the interface have 3.1 µB on Cr, against 3.3 µB on Cr at the bare face; inside the slab they have 2.5 µB on Cr", "Cr's cells are counted as magnetic ones, and its slab's moments needn't cancel", "with spins started as in the bulk, the joined cell has −0.1 µB, and its parts 0.0"], "moments_of_the_structures_atoms_bohr_magnetons": [-3.29, 2.66, -2.47, 2.52, -2.49, 2.53, -2.54, 3.07, -3.29, 2.66, -2.48, 2.52, -2.5, 2.52, -2.56, 3.08, -3.29, 2.66, -2.47, 2.52, -2.5, 2.52, -2.54, 3.11, -3.29, 2.66, -2.49, 2.52, -2.52, 2.52, -2.56, 3.07, -3.29, 2.66, -2.47, 2.52, -2.49, 2.51, -2.55, 3.11, 0.0, 0.0, 0.0, -0.0, 0.01, 0.0, 0.12, -0.03, 0.0, 0.0, 0.0, -0.0, -0.0, 0.0, 0.12, -0.09], "structure": {"cell_A": [[2.951, 5.902, 0.0], [-5.902, 2.951, 0.0], [0.0, 0.0, 36.0]], "symbols": "Cr Cr Cr Cr Cr Cr Cr Cr Cr Cr Cr Cr Cr Cr Cr Cr Cr Cr Cr Cr Cr Cr Cr Cr Cr Cr Cr Cr Cr Cr Cr Cr Cr Cr Cr Cr Cr Cr Cr Cr La Bi La Bi La Bi La Bi La Bi La Bi La Bi La Bi", "substrate_atoms": 40, "positions_from_the_learned_potential_A": [[-1.48, 4.43, 6.56], [-2.95, 2.95, 8.03], [-1.48, 4.43, 9.51], [-2.95, 2.95, 10.98], [-1.48, 4.43, 12.46], [-2.95, 2.95, 13.94], [-1.48, 4.43, 15.41], [-2.95, 2.95, 16.89], [-1.48, 7.38, 6.56], [-2.95, 5.9, 8.03], [-1.48, 7.38, 9.51], [-2.95, 5.9, 10.98], [-1.48, 7.38, 12.46], [-2.95, 5.9, 13.94], [-1.48, 7.38, 15.41], [-2.95, 5.9, 16.89], [-4.43, 4.43, 6.56], [0.0, 0.0, 8.03], [-4.43, 4.43, 9.51], [0.0, 0.0, 10.98], [-4.43, 4.43, 12.46], [0.0, 0.0, 13.94], [-4.43, 4.43, 15.41], [0.0, 0.0, 16.89], [1.48, 4.43, 6.56], [-0.0, 2.95, 8.03], [1.48, 4.43, 9.51], [-0.0, 2.95, 10.98], [1.48, 4.43, 12.46], [-0.0, 2.95, 13.94], [1.48, 4.43, 15.41], [-0.0, 2.95, 16.89], [-1.48, 1.48, 6.56], [-0.0, 5.9, 8.03], [-1.48, 1.48, 9.51], [-0.0, 5.9, 10.98], [-1.48, 1.48, 12.46], [-0.0, 5.9, 13.94], [-1.48, 1.48, 15.41], [-0.0, 5.9, 16.89], [-3.14, 2.83, 29.31], [-1.66, 5.78, 29.44], [-0.19, 1.35, 26.15], [-3.14, 2.82, 26.09], [-3.15, 2.82, 22.85], [-0.19, 1.37, 22.79], [-0.21, 1.48, 19.58], [-3.23, 2.78, 19.61], [1.28, 4.31, 29.31], [-0.19, 1.35, 29.44], [-1.66, 5.78, 26.15], [1.28, 4.3, 26.09], [1.29, 4.32, 22.84], [-1.67, 5.77, 22.79], [-1.61, 5.66, 19.58], [1.43, 4.37, 19.02]], "relaxed_positions_A": [[-1.48, 4.43, 6.56], [-2.95, 2.95, 8.03], [-1.48, 4.43, 9.51], [-2.95, 2.95, 10.98], [-1.48, 4.43, 12.47], [-2.95, 2.95, 13.96], [-1.49, 4.44, 15.46], [-2.96, 2.95, 16.93], [-1.48, 7.38, 6.56], [-2.95, 5.9, 8.03], [-1.48, 7.38, 9.51], [-2.95, 5.9, 10.98], [-1.47, 7.38, 12.47], [-2.95, 5.9, 13.94], [-1.47, 7.37, 15.45], [-3.02, 5.92, 16.87], [-4.43, 4.43, 6.56], [0.0, 0.0, 8.03], [-4.43, 4.43, 9.51], [0.0, 0.0, 10.98], [-4.43, 4.42, 12.47], [0.0, -0.0, 13.94], [-4.44, 4.41, 15.45], [-0.01, -0.06, 16.89], [1.48, 4.43, 6.56], [0.0, 2.95, 8.03], [1.48, 4.43, 9.51], [0.0, 2.95, 10.98], [1.47, 4.43, 12.45], [-0.01, 2.95, 13.94], [1.47, 4.43, 15.38], [0.01, 3.0, 16.88], [-1.48, 1.48, 6.56], [0.0, 5.9, 8.03], [-1.48, 1.48, 9.51], [0.0, 5.9, 10.98], [-1.48, 1.48, 12.47], [-0.0, 5.91, 13.94], [-1.47, 1.48, 15.46], [0.05, 5.9, 16.9], [-3.09, 2.86, 29.38], [-1.61, 5.81, 29.52], [-0.14, 1.38, 26.22], [-3.09, 2.85, 26.17], [-3.09, 2.86, 22.89], [-0.14, 1.38, 22.91], [-0.15, 1.44, 19.62], [-3.12, 2.85, 19.69], [1.34, 4.34, 29.38], [-0.14, 1.38, 29.52], [-1.61, 5.81, 26.22], [1.34, 4.33, 26.17], [1.34, 4.33, 22.88], [-1.61, 5.8, 22.91], [-1.58, 5.76, 19.62], [1.41, 4.37, 19.11]], "largest_force_eV_per_A": 0.072}, "notes_on_the_results": {"warnings": ["LaBi has few states at its Fermi level, which its faces, strain or doping can therefore move, and it's calculated without spin–orbit coupling. On this k-mesh its slab shows a gap of 0.18 eV, within which that level is unsure, and the standard errors allow half of it."]}, "run_times": ["structure search with the learned potential PET-MAD and D3 (56 atoms): 63 s on 16 vCPUs (AMD EPYC).", "r²SCAN+rVV10 relaxation of a slab in our DFT code, 3 runs (16 to 56 atoms): 38 to 1,089 s each on 16 vCPUs (Intel Xeon).", "r²SCAN+rVV10 single point of a slab in our DFT code (56 atoms): 322 s on 60 vCPUs (Intel Xeon).", "r²SCAN+rVV10 single point of a slab in our DFT code, 2 runs (16 to 40 atoms): 54 to 72 s each on 16 vCPUs (AMD EPYC, Intel Xeon)."]}